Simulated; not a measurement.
{"formula": "CdZnS2", "space_group": "Pmc2_1", "property": "point defect", "of": {"defect": "N on S's site", "site": ["S", "2b", 0.5, 0.3533, 0.8548]}, "method": {"name": "r²SCAN supercell at one k-point, searched from several starting structures in PBEsol, corrected for its size, and set against HSE06's band edges", "program": "VASP 6.6.1, with our DFT code for the band edges and the permittivity, and pydefect 0.10.1 for the correction", "known_error": "Twenty-four acceptors' levels were 0.26 eV from measured ones on average, and mostly too deep; formation energies were 0.5 eV off for Schottky and Frenkel pairs, nearly all in halides, and a like calculation of neutral oxygen vacancies was 0.8 eV off."}, "notes": ["N₂ is taken as no richer than at 1000 K and 1 bar, and all else is at 0 K.", "The remaining notes are on the crystal's structure and ground state.", "The gap in r²SCAN is typically 20 to 30% too narrow, by our tests."], "caution": "Some of these results are doubtful; see the notes after them.", "structure": {"cell": {"a": 3.951, "b": 6.937, "c": 6.516}, "sites": [["Cd", "2a", 0, 0.1718, 0], ["Zn", "2b", 0.5, 0.338, 0.4961], ["S", "2a", 0, 0.1803, 0.3903], ["S", "2b", 0.5, 0.3533, 0.8548]], "relaxed_in": "r²SCAN", "starting_structure": "a calculated one from the Alexandria database"}, "values": {"host_band_gap_eV": 2.62, "stable_charges": null, "transition_levels": [{"charges": "+2/+1", "above_valence_band_eV": null, "below_conduction_band_eV": null}, {"charges": "+1/0", "above_valence_band_eV": null, "below_conduction_band_eV": null}, {"charges": "0/-1", "above_valence_band_eV": 0.71, "below_conduction_band_eV": 1.91}], "formation_energy_with_fermi_level_at_valence_band_top_eV": {"+3": 3.08, "+2": 2.93, "+1": null, "0": 3.06, "-1": 3.77}, "formation_energy_with_fermi_level_in_mid_gap_eV": 2.46, "growth_for_these_energies": {"favours_the_defect": "most", "chemical_potentials_from_elements_at_0_K_eV": {"N": -1.03, "S": -1.62}, "in_equilibrium_with": ["the phases into which the crystal would decompose, in its place", "elemental Cd", "N₂ gas at 1000 K and 1 bar", "solid CdS from the Materials Project"]}, "unpaired_electrons": {"+2": 1, "+1": 0, "0": 1, "-1": 0}, "capture_of_a_carrier": {"charge_before": 0, "captures": "electron", "zero_phonon_line_eV": 1.91, "relaxation_energy_eV": 0.38, "mean_phonon_energy_meV": 32, "huang_rhys_factor": 11.9, "classical_barrier_to_nonradiative_capture_eV": 1.51, "emission_peak_if_radiative_eV": 1.52, "emission_width_at_300_K_eV": 0.35}}, "ground_state": {"method": "r²SCAN", "program": "our DFT code", "energy_above_hull_meV_per_atom": 13, "magnetic_order": "none"}, "notes_on_the_results": {"notes": ["Charges from +3 to −1 were calculated, in a supercell of 48 atoms whose images lie 9.5 Å apart. There, at one mean-value k-point, away from Γ, VASP relaxed 20 defect structures with PBEsol, and then, with r²SCAN, the best at each charge that the defect held. A relaxation stops, often at its first step in the second functional, once it is predicted to gain under 4 meV more in the first or 8 meV in the second, and that gain is counted. One that runs out of steps may have up to 50 meV left. The size correction (after Kumagai and Oba) uses a static permittivity of 8.6 to 9.1 by axis. Of two sites it is on the one that is lowest at a charge of −1, by 0.12 eV in PBEsol. Its other charges were started only there, and on another site its levels may differ.", "Aligned by the mean electrostatic potential, HSE06's valence-band top lies 0.42 eV below r²SCAN's, and its conduction-band bottom 0.19 eV above r²SCAN's, whose gap is 2.01 eV with the supercell's settings. Unless it is said below, a deep level stays put while those edges move, so its depth changes by that edge's shift.", "At a charge of −1, it has 2 Zn at 1.94 Å and 2 Cd at 2.18 Å, where S had 2 Zn at 2.34 Å and 2 Cd at 2.53 Å. At a charge of 0, with one unpaired electron and 61% of the atoms' spin on one N, it has 2 Zn at 1.97 Å and 2 Cd at 2.30 Å, where S had 2 Zn at 2.34 Å and 2 Cd at 2.53 Å. At a charge of +2, with one unpaired electron and 78% of the atoms' spin on one N and one S, it has 1 S at 1.69 Å, 2 Zn at 2.08 Å and 1 Cd at 2.39 Å, where S had 2 Zn at 2.34 Å and 2 Cd at 2.53 Å (of which 1 Cd is now 4.09 Å away), and lies 1.1 Å off the site, and one S atom has moved 1.2 Å towards the defect's site.", "These energies put the crystal 13 meV per atom above its competing phases of other formulas, which is within the functional's error, so it is taken as level with them, which narrows the chemical potentials' range or fixes them.", "At a charge of 0 the defect can capture an electron from the conduction-band bottom, which frees 1.91 eV. The atoms then move, by 2.2 amu^½ Å in mass-weighted distance, and give 0.38 eV to phonons, so the emission peaks at 1.52 eV. Of that relaxation, 0.13 eV is the correction for the cell's size, mostly for the ions' polarisation beyond it. The motion and its forces are only those within the cell. By the forces that set off that motion, the phonons' mean energy is 32 meV, and so the Huang–Rhys factor is 12. That makes the band 0.26 eV wide at half its height in the cold, and 0.35 eV at 300 K. The two states' parabolas cross 1.5 eV up, which is the classical barrier to capture without light. Any error in HSE06's gap passes into these energies. Stiff modes rule the phonons' mean energy, so the Huang–Rhys factor is a lower bound. In our tests in GaN, this method's emission peaks were 0.15 to 0.9 eV too low.", "The closed shell at a charge of +1 came out unstable beside a stable open one, from whose structure it wasn't started. So a lower form or spin of it may have been missed, and its energy and levels aren't settled.", "These numbers aren't settled, and are only for information. The charges that came out stable are +2, 0 and −1. With the Fermi level at the valence-band top, the formation energy came out at 3.10 eV at a charge of +1. Counted from the valence-band top, the runs put the level (+2/0) at 0.06 eV.", "At a charge of +3, where it isn't stable, the last carriers may be the band's own, which only so small a cell holds near the defect. Its structure at a charge of +1 isn't described here, and may differ by bonds that are broken or made. Only the nearest neighbours are listed, so longer bonds may be left out. HSE06 often makes so wide a gap too narrow, by a few tenths of an eV or, in the widest, by over 2 eV, so levels may lie further from one edge or both than is given, and one just inside the true gap may be missed. The edges' error also passes into the formation energies of charged states, and of those with a shallow or localised carrier.", "Another form of this crystal is 5 meV per atom lower, so this one may be unstable to a distortion that this supercell can't hold."]}, "run_times": {"this_property": ["Our DFT code, r²SCAN single point (8 atoms, 54 k-points): 10 s on 4 vCPUs (AMD EPYC).", "Our DFT code, HSE06 single point (8 atoms, 54 k-points): 39 s on 16 vCPUs (AMD EPYC).", "Our DFT code, r²SCAN single point with band energies (8 atoms, 108 k-points, bands at 4 k-points): 12 s on 4 vCPUs (AMD EPYC).", "Our DFT code, r²SCAN DFPT Γ-point phonons, permittivity and Born charges with their ground state (8 atoms, 90 k-points, further k-points of its own for the field's response): 36 s on 16 vCPUs (AMD EPYC).", "pydefect, finite-size charge corrections, 30 runs: 2 to 3 s each on 4 vCPUs (Intel Xeon), summing to 70 s.", "Its runs, timed or not, include those on the perfect crystal, and any on an element, but not those behind its hull of competing phases."]}}